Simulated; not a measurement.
{"formula": "MgIrO4", "space_group": "P2_1/c", "property": "orbital make-up of the electronic states", "method": {"name": "r²SCAN, with Löwdin's projections of the states", "program": "our DFT code", "known_error": "In our tests on 61 crystals, our DFT code and VASP agreed within 0.05 eV on a centre and 1 point on a share nine times in ten, but another choice of orbitals often changes a share by 10 to 60% of itself, and typically moves a centre by 0.1 eV, or by 0.3 for an early metal's d and 0.7 for a metal's p."}, "notes": ["Our DFT code projects the states on free atoms' orbitals, made orthogonal by Löwdin's method, and our own script averages over energy, so counts and shares are approximate.", "A shell's centre is the mean energy of the middle 80% of its filled states, over all its element's atoms, and its marks are the means around their 10% and 90% points. Its count includes its share of the bonds, so a formally empty shell has one too.", "What a shell has below the lowest energy that is counted, as in the 2s bands of N, O and F, is left out, so its count can be short.", "Energies are from the Fermi level, and states are counted down to −12 eV. A shell may have gaps between its marks, so its centre is a mean and needn't be a level. Weight in a distant band can pull a mark far out, and the centre too.", "Densities of states are of both spins, and are converged to about 5%, except beside narrow peaks and in dips. Those at the Fermi level are averaged over about 0.1 eV, so beside a steep edge they take in its tail.", "The rest of the states lies in shells that aren't named, such as most elements' outer s, or in no orbital, as between the atoms. Most metals' empty p shells aren't projected on, so their neighbours' counts and shares take in part of that weight.", "These states are calculated without spin–orbit coupling, which would split Ir 5d.", "The remaining notes are on the crystal's structure and ground state.", "Without a U, r²SCAN can turn an insulating oxide or halide with moments into a metal.", "The magnetic orders were compared without spin–orbit coupling, which is strong on Ir, and can change which is lowest.", "r²SCAN can give a metal moments that are too large, or that the real one lacks, and can choose the wrong order."], "structure": {"cell": {"a": 5.598, "b": 4.62, "c": 5.443, "beta": 112.76}, "sites": [["Mg", "2a", 0, 0, 0], ["Ir", "2d", 0.5, 0, 0.5], ["O", "4e", 0.1793, 0.1867, 0.3731], ["O", "4e", 0.3561, 0.7096, 0.664]], "relaxed_in": "r²SCAN", "starting_structure": "a calculated one from the Open Quantum Materials Database"}, "values": {"filled_shells": {"Ir 5d": {"electrons_per_atom": 6.1, "centre_eV": -5.05, "lower_mark_eV": -7.8, "upper_mark_eV": -0.7}, "O 2p": {"electrons_per_atom": 4.9, "centre_eV": -3.64, "lower_mark_eV": -7.0, "upper_mark_eV": -1.2}}, "states_at_the_fermi_level_per_eV_per_atom": 0.1, "mean_states_per_eV_per_atom_in_ranges_from_the_fermi_level": {"−1.5 to 0 eV": 0.42, "−0.3 to 0 eV": 0.38, "0 to 0.3 eV": 0.081, "0 to 1.5 eV": 0.33}, "shares_at_the_fermi_level_percent": {"O 2p": 62, "Ir 5d": 37, "the rest": 2}, "states_at_the_fermi_level_per_eV_per_atom_of_its_element": {"Ir 5d": 0.22, "O 2p": 0.092}}, "ground_state": {"method": "r²SCAN", "program": "our DFT code", "energy_above_hull_meV_per_atom": 53, "magnetic_order": "antiferromagnetic"}, "notes_on_the_results": {"notes": ["Within 1.5 eV of the Fermi level the density of states, per eV and atom and averaged over about 0.1 eV, is highest (0.80) at +0.70 eV. It stays above half of that from +0.38 to +0.83 eV. Within 1.5 eV of the Fermi level it is lowest (0.000) at the upper end of that range.", "The remaining notes are on the crystal's structure and ground state.", "Spin–orbit coupling takes the ground state's density of states at the Fermi level from 0.10 to 0.13 per eV per atom."]}, "run_times": {"this_property": ["Our DFT code, r²SCAN single point with density of states (24 atoms, 224 k-points, 1,176-point k-mesh for the density of states, spin-polarised): 82 s on 16 vCPUs (AMD EPYC)."]}}